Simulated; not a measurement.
{"material": "NbB₂ on 4H-SiC(000-1)", "family": "contacts to silicon carbide", "design": {"semiconductor": "4H-SiC", "face": "(000-1)", "contact": "NbB2"}, "name": "NbB₂ on 4H-SiC(000-1)", "semiconductor": "4H-SiC", "semiconductor_face": "(000-1)", "contact": "NbB2", "contact_structure": "AlB₂ type", "contact_space_group": "P6/mmm", "spin": "none, so any magnetic order is left out", "terminating_element": null, "segregated_element": null, "method": "Periodic cells of alternating semiconductor and contact, each with two interfaces and its own orientation of the contact, which takes the strain. The learned potential PET-MAD chose each cell's endings and arrangement. Our DFT code then relaxed all but the semiconductor's middle in r²SCAN (PAW, 480 eV). A barrier joins r²SCAN's Fermi level to the bulk's HSE06 band edges through the electrostatic potential in that middle, with spin–orbit coupling in the valence edge. It is the named face's, and the interface energy is the mean of that face's and the opposite one's. The interface energy is against the bulk semiconductor and the strained contact, whose strain energy is the learned potential's, at the chemical potentials given, which are in the middle of any range that is left free, and against the pure element for any added atoms. That with no reservoir has each cell at the potentials that favour it least, of those that the two crystals allow. A relaxation has settled once its forces are under 0.12 eV/Å and the next step promises under 0.03 eV, or once they are under 0.35 eV/Å and two steps have gained under 0.03 eV.", "check_against_measurements": {"summary": "This method failed its comparison with measurements on such contacts. Against 8 published barriers of cleanly laid or reacted contacts on bare 6H-SiC, it was 0.39 eV off (root mean square), and 0.18 eV too high on average. Seven more, on oxygen-covered 3C-SiC, were 0.71 eV too low. Over all 15, the difference between two contacts was 0.51 eV off, which is worse than the 0.41 eV of predicting none, and had the right sign in only 12 of 23 pairs that differ by 0.2 eV or more. Most compounds, and interface energies, are unchecked. The calculated gaps are 0.11 to 0.14 eV under the measured ones in Hara's thesis (Kyoto University). So these values are this method's, and aren't known to be a real contact's.", "properties": {}}, "notes": ["with one cell, the barrier is that of the arrangement found, and another search could give a different one", "on this polar face the barrier is rough, as the potential's slope in the semiconductor's middle is followed in a straight line to the face", "every interface is clean and at 0 K; the search lets the outer 3 to 4 Å of each crystal mix, which for a reactive metal can take up most or all of the contact, as that may be only 11 Å thick", "the search is short and can miss the lowest arrangement, and the barriers have no image lowering or band bending", "the k-mesh is shifted to leave out the zone's centre, so states at a band's very edge aren't sampled; a negative barrier means that the Fermi level lies in the band, and its size is rough", "VASP supplied the band edges' small steps from the k-mesh to the true extrema, and the spin–orbit shift", "the search could add or remove outer atoms, so the element that meets the contact needn't be the one that usually ends this face"], "electron_barrier_eV": 0.6, "hole_barrier_eV": 2.53, "hse06_band_gap_eV": 3.14, "interface_energy_J_per_m2": 1.35, "interface_energy_with_no_reservoir_J_per_m2": 2.8, "values_are": "means over the cells", "cells_without_a_result": 0, "barrier_standard_error_eV": 0.27, "barrier_standard_error_is": "from the 0.27 eV by which such a contact's cells usually scatter", "chemical_potentials_against_the_elements_eV": {"Si": -0.36, "C": -0.36, "Nb": -1.13, "B": -0.57}, "cells": [{"contact_face": "(0001)", "contact_strains_percent": [-0.8, -0.8], "area_angstrom2": 24.6, "formula": "C24B24Nb15Si27", "electron_barrier_eV": 0.6, "hole_barrier_eV": 2.53, "interface_energy_J_per_m2": 1.35, "rough_electron_barrier_at_the_opposite_face_eV": 0.24, "k_mesh": [6, 6, 1], "largest_force_eV_per_angstrom": 0.22, "relaxation_settled": true, "thickest_mixed_layer_angstrom": 0.0, "contact_atoms": 39, "contact_atoms_over_3.6_angstrom_from_the_semiconductors": 30, "structure_from_the_learned_potential": {"lattice_angstrom": [[4.614, 2.664, 0.0], [-4.614, 2.664, 0.0], [-1.539, 0.883, 37.42]], "species": ["B", "B", "B", "B", "B", "B", "Nb", "Nb", "Nb", "Si", "Si", "Si", "C", "C", "C", "Si", "Si", "Si", "C", "C", "C", "Si", "Si", "Si", "C", "C", "C", "Si", "Si", "Si", "C", "C", "C", "Si", "Si", "Si", "C", "C", "C", "Si", "Si", "Si", "C", "C", "C", "Si", "Si", "Si", "C", "C", "C", "Si", "Si", "Si", "C", "C", "C", "Si", "Si", "Si", "Nb", "Nb", "Nb", "B", "B", "B", "B", "B", "B", "Nb", "Nb", "Nb", "B", "B", "B", "B", "B", "B", "Nb", "Nb", "Nb", "B", "B", "B", "B", "B", "B", "Nb", "Nb", "Nb"], "cartesian_positions_angstrom": [[1.539, 2.669, -13.982], [-4.612, 2.669, -13.982], [-1.536, 2.669, -13.982], [0.002, 1.782, -13.972], [-3.074, 1.782, -13.972], [-1.536, 4.445, -13.972], [-1.537, 0.894, -12.395], [-3.075, 3.557, -12.395], [0.001, 3.557, -12.395], [-1.538, 2.666, -10.352], [-4.613, 2.666, -10.352], [1.538, 2.667, -10.352], [-1.538, 0.89, -9.765], [-0.001, 3.554, -9.765], [-3.077, 3.555, -9.765], [-1.536, 0.89, -7.858], [-3.074, 3.553, -7.858], [0.001, 3.555, -7.858], [0.001, 1.778, -7.264], [-1.537, 4.441, -7.263], [-3.075, 1.777, -7.262], [0.0, 1.778, -5.347], [1.538, 4.442, -5.346], [-1.538, 4.442, -5.346], [1.538, 0.89, -4.732], [-1.537, 0.89, -4.732], [0.0, 3.553, -4.732], [1.538, 0.888, -2.832], [-1.538, 0.888, -2.832], [0.0, 3.552, -2.832], [-1.538, 2.664, -2.209], [0.0, 0.0, -2.209], [1.538, 2.664, -2.209], [-1.538, 2.664, -0.315], [0.0, 0.0, -0.315], [1.538, 2.664, -0.315], [1.538, 0.888, 0.315], [-1.538, 0.888, 0.315], [0.0, 3.552, 0.315], [1.538, 0.888, 2.203], [-1.538, 0.888, 2.203], [0.0, 3.552, 2.203], [0.0, 1.776, 2.826], [1.538, 4.44, 2.826], [-1.538, 4.44, 2.826], [0.001, 1.774, 4.716], [1.541, 4.441, 4.716], [-1.54, 4.441, 4.716], [1.538, 0.888, 5.364], [-1.537, 0.888, 5.364], [0.0, 3.552, 5.343], [-0.0, 3.549, 7.212], [-1.538, 0.885, 7.247], [1.538, 0.885, 7.247], [1.536, 2.662, 7.865], [0.0, -0.005, 7.865], [-1.536, 2.662, 7.865], [1.377, 2.755, 9.726], [-1.374, 2.757, 9.726], [0.0, 5.144, 9.727], [-0.0, 1.748, 11.678], [-3.051, 1.791, 11.678], [3.05, 1.791, 11.679], [-0.001, 3.552, 13.267], [-1.539, 0.888, 13.287], [1.538, 0.888, 13.287], [1.534, 2.667, 13.288], [-1.535, 2.666, 13.288], [0.0, -0.003, 13.288], [-3.075, 1.777, 14.969], [3.076, 1.777, 14.969], [0.001, 1.777, 14.969], [0.0, 3.552, 16.665], [1.538, 0.889, 16.666], [-1.538, 0.889, 16.666], [1.538, 2.665, 16.665], [-1.538, 2.665, 16.665], [0.0, 0.001, 16.665], [-3.075, 1.778, 18.358], [3.077, 1.778, 18.358], [0.001, 1.778, 18.358], [0.0, 3.552, 20.062], [1.538, 0.888, 20.062], [-1.538, 0.888, 20.062], [1.538, 2.665, 20.062], [-1.538, 2.665, 20.062], [0.0, 0.001, 20.062], [-3.074, 1.778, 21.768], [3.077, 1.778, 21.768], [0.001, 1.778, 21.768]]}, "structure_relaxed_in_r2scan": {"lattice_angstrom": [[4.614, 2.664, 0.0], [-4.614, 2.664, 0.0], [-1.538, 0.881, 37.313]], "species": ["B", "B", "B", "B", "B", "B", "Nb", "Nb", "Nb", "Si", "Si", "Si", "C", "C", "C", "Si", "Si", "Si", "C", "C", "C", "Si", "Si", "Si", "C", "C", "C", "Si", "Si", "Si", "C", "C", "C", "Si", "Si", "Si", "C", "C", "C", "Si", "Si", "Si", "C", "C", "C", "Si", "Si", "Si", "C", "C", "C", "Si", "Si", "Si", "C", "C", "C", "Si", "Si", "Si", "Nb", "Nb", "Nb", "B", "B", "B", "B", "B", "B", "Nb", "Nb", "Nb", "B", "B", "B", "B", "B", "B", "Nb", "Nb", "Nb", "B", "B", "B", "B", "B", "B", "Nb", "Nb", "Nb"], "cartesian_positions_angstrom": [[1.538, 2.662, -14.035], [-4.614, 2.662, -14.035], [-1.538, 2.662, -14.035], [0.0, 1.774, -14.041], [-3.076, 1.774, -14.041], [-1.538, 4.438, -14.041], [-1.538, 0.889, -12.467], [-3.076, 3.552, -12.466], [-0.0, 3.553, -12.467], [-1.538, 2.665, -10.387], [-4.614, 2.665, -10.387], [1.538, 2.665, -10.388], [-1.538, 0.888, -9.748], [0.0, 3.552, -9.748], [-3.076, 3.552, -9.748], [-1.535, 0.89, -7.869], [-3.076, 3.548, -7.869], [-0.003, 3.552, -7.869], [0.003, 1.777, -7.248], [-1.541, 4.441, -7.249], [-3.076, 1.772, -7.248], [0.002, 1.782, -5.351], [1.542, 4.435, -5.352], [-1.544, 4.438, -5.352], [1.533, 0.882, -4.722], [-1.531, 0.886, -4.722], [-0.003, 3.559, -4.722], [1.538, 0.888, -2.832], [-1.538, 0.888, -2.832], [0.0, 3.552, -2.832], [-1.538, 2.664, -2.209], [0.0, 0.0, -2.209], [1.538, 2.664, -2.209], [-1.538, 2.664, -0.315], [0.0, 0.0, -0.315], [1.538, 2.664, -0.315], [1.538, 0.888, 0.315], [-1.538, 0.888, 0.315], [0.0, 3.552, 0.315], [1.538, 0.888, 2.203], [-1.538, 0.888, 2.203], [0.0, 3.552, 2.203], [0.0, 1.776, 2.826], [1.538, 4.44, 2.826], [-1.538, 4.44, 2.826], [0.002, 1.774, 4.722], [1.537, 4.439, 4.723], [-1.539, 4.442, 4.723], [1.54, 0.887, 5.355], [-1.538, 0.89, 5.355], [-0.002, 3.55, 5.35], [0.002, 3.557, 7.242], [-1.544, 0.886, 7.245], [1.542, 0.882, 7.245], [1.532, 2.658, 7.857], [-0.002, 0.006, 7.859], [-1.53, 2.662, 7.857], [1.535, 2.662, 9.746], [-1.535, 2.663, 9.746], [-0.0, 5.323, 9.747], [-0.0, 1.77, 11.622], [-3.074, 1.773, 11.622], [3.074, 1.773, 11.622], [-0.0, 3.546, 13.224], [-1.538, 0.882, 13.226], [1.538, 0.882, 13.226], [1.538, 2.66, 13.248], [-1.538, 2.659, 13.248], [-0.0, -0.004, 13.248], [-3.076, 1.769, 14.929], [3.076, 1.769, 14.929], [-0.0, 1.769, 14.929], [-0.0, 3.544, 16.584], [1.538, 0.881, 16.584], [-1.538, 0.881, 16.584], [1.537, 2.657, 16.578], [-1.538, 2.657, 16.578], [-0.0, -0.007, 16.578], [-3.076, 1.767, 18.249], [3.076, 1.767, 18.249], [-0.0, 1.766, 18.249], [-0.0, 3.542, 19.926], [1.538, 0.878, 19.925], [-1.538, 0.878, 19.925], [1.538, 2.656, 19.931], [-1.538, 2.656, 19.931], [-0.0, -0.008, 19.931], [-3.076, 1.768, 21.602], [3.076, 1.768, 21.602], [-0.0, 1.768, 21.602]]}}], "notes_on_the_results": {"notes": ["the search could add or remove atoms at the chemical potentials given, as if from a reservoir, and the interface energy includes what that gained; had the two crystals been their only source, with pure elements left over, the same cells would give 2.80 J/m², or less if those elements reacted in turn"]}, "run_times": ["structure search with the learned potential PET-MAD, 2 runs (90 to 209 atoms): 454 to 1,332 s each on 16 vCPUs (AMD EPYC, Intel Xeon).", "r²SCAN relaxation in our DFT code (90 atoms): 181 s on 16 vCPUs (Intel Xeon).", "r²SCAN single point in our DFT code (90 atoms): 140 s on 16 vCPUs (AMD EPYC)."]}